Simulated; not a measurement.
{"formula": "Lu2O2Se", "space_group": "P-3m1", "property": "refractive index and optical absorption", "method": {"name": "r²SCAN by independent particles, moved to HSE06's gap, without excitons, local fields, phonons or spin–orbit coupling", "program": "dft", "known_error": "In our tests on 54 crystals with direct gaps over 1.2 eV, it missed the refractive index measured below the gap by 3% on average, while Abbe numbers were about a quarter too high, and absorption near the edge was often only half the measured."}, "notes": ["r²SCAN puts lutetium's filled 4f level too high, so it may form the valence top here or mix into it, where a real crystal's doesn't.", "The onsets share the error of HSE06's gap. In our tests on 150 semiconductors to which it gave 1 to 4 eV, HSE06 missed the measured gap by 0.3 eV on average, and was up to about 1 eV too narrow in ionic ones.", "The remaining notes are on the crystal's structure and ground state.", "The gap in r²SCAN is typically 20 to 30% too narrow, by our tests."], "caution": "Some of these results are doubtful; see the notes after them.", "structure": {"cell": {"a": 3.742, "c": 6.68}, "sites": [["Lu", "2d", "1/3", "2/3", 0.2915], ["O", "2d", "1/3", "2/3", 0.6257], ["Se", "1a", 0, 0, 0]], "relaxed_in": "r²SCAN", "starting_structure": "a calculated one from the Materials Project"}, "values": {"refractive_index_at_long_wavelengths": 2.29, "electronic_permittivity": 5.25, "refractive_index_at_589_nm": 2.36, "refractive_index_at_589_nm_by_polarisation": {"across c": 2.35, "along c": 2.39}, "birefringence_at_long_wavelengths": 0.032, "birefringence_at_589_nm": 0.033, "abbe_number": 25, "onset_of_direct_absorption_at_1_per_μm_eV": 4.12, "onset_above_band_gap_eV": 1.09, "onset_of_direct_absorption_at_10_per_μm_eV": 4.99, "direct_absorption_at_589_nm_per_μm": 0, "efficiency_of_an_ideal_solar_cell_0.5_μm_thick_by_direct_absorption_percent": 0.2}, "ground_state": {"method": "r²SCAN", "program": "dft", "energy_above_hull_meV_per_atom": 0, "magnetic_order": "none"}, "notes_on_the_results": {"notes": ["Every transition is moved up by 0.52 eV, which makes the least direct gap 3.11 eV, as in HSE06. The band gap in HSE06 is 3.03 eV, and without phonons nothing is absorbed between the two.", "The transition across r²SCAN's least direct gap, at Γ, is weak: its Kane energy 2|p|²/m is 0.09 eV, as a mean over polarisations (0.13 across c and 0.00 along c). That is summed over the 2 transitions within about 0.03 eV of the lowest. The first transition at that point whose mean Kane energy is 1 eV or more lies 0.98 eV higher.", "Direct absorption that is under 1 per μm, but can still matter in a thick piece, begins at the least direct gap of 3.11 eV.", "Some polarisation reaches 1 per μm at 4.09 eV, and at 4.20 eV all of them do, a spread of 0.10 eV. By axis, it is first reached at 4.20 eV across c and 4.09 eV along c.", "Up to 10 eV, the mean ε₂, smoothed by 0.1 eV, has a peak of 11 at 7.6 eV.", "Sunlight (AM1.5G) offers 1.7 mA/cm² above the band gap of 3.03 eV, of which a film 500 nm thick on a mirror, with no reflection at its front, absorbs 0.1 by direct transitions. With only the radiative loss of a perfect absorber with that gap, a film's efficiency would be 0.2%.", "Spin–orbit coupling, which is left out, narrows the least direct gap by 0.16 eV, and may move the onsets by as much."]}, "run_times": {"this_property": ["HSE06 single point (5 atoms, 144 k-points): 7 s on 16 vCPUs (AMD EPYC).", "r²SCAN single point with independent-particle optics (5 atoms, 243 k-points, 67 bands, k·p interpolation between the k-points): 24 s on 4 vCPUs (AMD EPYC).", "r²SCAN single point with independent-particle optics (5 atoms, 243 k-points, 1 k-point for the optics, 20 empty bands): 7 s on 4 vCPUs (AMD EPYC).", "Together these used 3.9 vCPU-minutes."]}}